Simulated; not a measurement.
{"formula": "FrGdHgS3", "space_group": "Cmcm", "property": "relaxed structure and formation energy", "method": {"name": "r²SCAN+rVV10", "program": "dft", "known_error": "On compounds with a large volume per atom in our tests, it missed measured formation enthalpies by 0.06 eV per atom and volumes by 1.7% on average."}, "notes": ["DFT took every step of the relaxation. No distortion of lower symmetry was looked for, except any that an order of spins or orbitals brings, so the crystal may be unstable against one.", "The values with spin–orbit coupling rest on a further run, with no atom moved and the spins started along c. All the others leave it out.", "The hull is built from a list of measured and predicted phases of these elements, in the same method. Most of those were relaxed by a learned potential and then loosely by DFT, which in a few left the potential's cell as it was.", "A label such as S1 counts that element's sites, in the structure's order.", "Our list of phases has no other structure of this formula, so none was compared.", "Nearly all the compounds of Fr from which the hull is built are copies of like elements' compounds, so a missing competing phase is likelier than usual.", "Francium has no stable isotope, so this crystal is radioactive.", "Its gap is called direct or indirect in the zone of the magnetic cell, which is twice as large as the crystal's primitive cell and folds its bands.", "The gap in r²SCAN+rVV10 is typically 20 to 30% too narrow, by our tests.", "r²SCAN+rVV10 can choose the wrong magnetic order, or give one to a crystal that really has none."], "structure": {"cell": {"a": 4.153, "b": 15.654, "c": 10.74}, "sites": [["Fr", "4c", 0, 0.2632, 0.25], ["Gd", "4a", 0, 0, 0], ["Hg", "4c", 0, 0.5531, 0.25], ["S", "4c", 0, 0.9474, 0.25], ["S", "8f", 0, 0.3824, 0.5404]], "relaxed_in": "r²SCAN+rVV10", "before_relaxation": {"source": "a guess, made by putting other elements into a structure that a learned potential had relaxed, and scaling its cell", "space_group": "Cmcm", "cell": {"a": 4.22, "b": 15.849, "c": 10.869}, "sites": [["Fr", "4c", 0, 0.2665, 0.25], ["Gd", "4a", 0, 0, 0], ["Hg", "4c", 0, 0.5537, 0.25], ["S", "4c", 0, 0.948, 0.25], ["S", "8f", 0, 0.3844, 0.5399]]}}, "values": {"formation_energy_eV_per_atom": -1.493, "energy_above_hull_meV_per_atom": 0, "band_gap_eV": 2.32, "gap_is_direct": true, "least_direct_gap_eV": 2.32, "density_g_per_cm3": 6.44, "volume_Å3_per_atom": 29.09, "magnetic_order": "antiferromagnetic", "kind_of_order_is_decided_in_this_method": true, "net_moment_μB_per_formula_unit": 0.0, "formation_energy_with_spin_orbit_eV_per_atom": -1.501, "band_gap_with_spin_orbit_eV": 2.29, "dimensions_of_bonding": 3, "is_polar": false, "nearest_neighbours_Å": {"Hg–S": 2.47, "Gd–S": 2.81, "Fr–S": 3.55}, "neighbours": {"Fr": "8 S (2 at 3.55, 2 at 3.63 and 4 at 3.82 Å)", "Gd": "6 S at 2.81 Å [GdS₆ octahedron, angles 85 to 95°]", "Hg": "4 S (2 at 2.47 and 2 at 2.66 Å) [HgS₄ tetrahedron, angles 103 to 132°]", "S1": "2 Hg at 2.66 Å, 2 Gd at 2.81 Å and 2 Fr at 3.55 Å", "S2": "1 Hg at 2.47 Å, 2 Gd at 2.81 Å and 3 Fr (1 at 3.63 and 2 at 3.82 Å)"}, "shortest_distances_of_other_pairs_Å": {"Gd–Hg": 3.49, "Fr–Hg": 3.89}, "lowest_mixture_of_other_formulas": [{"formula": "Fr2Hg3S4", "space_group": "Ibam", "share_of_atoms": 0.5, "formation_energy_eV_per_atom": -0.722, "structure_is_by_analogy": true}, {"formula": "Gd2S3", "space_group": "Pnma", "share_of_atoms": 0.278, "formation_energy_eV_per_atom": -2.392, "structure_is_from": "the Materials Project"}, {"formula": "FrGdS2", "space_group": "P6_3/mmc", "share_of_atoms": 0.222, "formation_energy_eV_per_atom": -2.09, "structure_is_by_analogy": true}], "energy_above_that_mixture_meV_per_atom": -3}, "notes_on_the_results": {"notes": ["Through its 6 S, Gd shares edges with 2 Gd and 4 Hg, and corners with 2 Gd (Gd–S–Gd 146°). Through its 4 S, Hg shares edges with 4 Gd, and corners with 2 Hg (Hg–S–Hg 103°). That count leaves out Fr.", "The formation energy is relative to bcc Fr (a calculated form, as the solid has never been made), ferromagnetic hcp Gd, solid Hg and orthorhombic S₈."]}, "run_times": {"relaxation_and_ground_state": ["r²SCAN+rVV10 single point, 3 runs (12 atoms, 48 k-points, spin-polarised): from 53 s (light settings) to 2.6 min on 4 vCPUs, summing to 4.4 min.", "r²SCAN+rVV10 single point, 11 runs (spin-polarised): from 32 s (12 atoms, 48 k-points, light settings) to 4.1 min (24 atoms, 72 k-points) on 16 vCPUs (Intel Xeon), summing to 13 min.", "r²SCAN+rVV10 relaxation (12 atoms, 48 k-points, spin-polarised, 9 steps): 3.5 min on 16 vCPUs (Intel Xeon).", "r²SCAN+rVV10 single point with band energies, 3 runs (24 atoms, spin-polarised): from 95 s (8 k-points, bands at 12 k-points) to 5.0 min (72 k-points, bands at 50 k-points) on 16 vCPUs (Intel Xeon), summing to 9.8 min.", "r²SCAN+rVV10+SOC single point with band energies (24 atoms, 8 k-points, bands at 12 k-points): 10 min on 16 vCPUs (Intel Xeon).", "Together these used 10 vCPU-hours."]}}